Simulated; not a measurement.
{"material": "amorphous SiO₂/largely crystalline HfO₂ with an oxide layer of 75% La and 25% Tl", "family": "dipole layers between amorphous silica and largely crystalline hafnia", "design": {"dopant": "Tl", "codopant": "La", "share": 75}, "added_cations_1e14_per_cm2": {"La": 5.44, "Tl": 1.81}, "method": "Learned potentials made this structure. NEP89 quenched the two films, and PET-MAD relaxed them, and then, with every mass set to 25 u, melted the middle of the stack at 5000 K, held it at 3200 K for 4.5 ps, cooled it to 1400 K in 9 ps and then to 100 K, and relaxed it. r²SCAN at 500 eV (PAW, Γ point, dipole correction) then relaxed it for up to 12 steps, towards 0.12 eV/Å. Atoms tagged 0 stayed where the potentials put them, and those tagged 2 moved as one body. The undoped stacks' and crystalline oxides' values were calculated beforehand in the DFT code, with the same PAW files. A threshold shift is the vacuum step of a blank, which is the same stack with a layer of HfO₂, less this stack's.", "check_against_measurements": "This method missed its check: for six elements, differences between mean shifts were 0.32 V off, where 0.25 was allowed and predicting no change gives 0.44. That supports a large change's direction, and not its size. The other quantities are unchecked. No measured shift was compared for Tl.", "limits": "There is no silicon channel, gate metal or fixed charge, and the layer was put at the interface by hand. The potentials have no explicit long-range electrostatics. PET-MAD's energies favour large dipoles more than r²SCAN's do, so it probably exaggerates differences between layers. The slab's free faces can set its gap. The melt's height is fixed by an assumed volume for each oxide, which the added thickness mostly repeats.", "note": "This is one small glass. Its step scatters from glass to glass by 0.6 to 1.2 V, depending on the layer, so only the mean of many is a prediction. A state's shares are as the DFT code divides it among the atoms, and another division would give other shares.", "zero_of_the_shifts": "The blank only adds HfO₂ to HfO₂, which should shift nothing, yet its vacuum step lies 0.26 ± 0.05 V from that of the stack with no layer, for an unknown cause. So the zero of these shifts is unsure by about that much, and those from the blank were mostly more negative than the measured ones.", "threshold_shift_of_all_cells_V": {"mean": -0.825, "standard_error": 0.069, "cells": 127, "mean_from_the_stack_with_no_layer": -0.556}, "r2SCAN": {"vacuum_step_hafnia_less_silica_eV": -0.154, "slab_gap_eV": 3.625, "highest_filled_state_shares": {"Si": 0.0, "O": 0.66, "Hf": 0.02, "La": 0.05, "Tl": 0.26}, "lowest_empty_state_shares": {"Si": 0.0, "O": 0.52, "Hf": 0.47, "La": 0.01, "Tl": 0.0}, "threshold_shift_V": -1.007, "largest_force_left_eV_per_angstrom": 0.052, "dopants": {"La": {"effective_coordination_number": 5.23, "oxygen_bond_angstrom": 2.414, "share_of_its_oxygens_on_Si": 0.41, "share_of_its_oxygens_on_Hf": 0.7}, "Tl": {"effective_coordination_number": 2.91, "oxygen_bond_angstrom": 2.551, "share_of_its_oxygens_on_Si": 0.57, "share_of_its_oxygens_on_Hf": 0.57}}, "Si_O_Si_bridges": 42, "oxygens_on_one_Si": 12, "O_O_bonds": 0}, "structure_from_the_learned_potentials": {"cell_angstrom": [10.5, 10.5, 30.0], "elements": "Si Si O O Si O Si O Si Si O O O O O O Si O O Si O O Si O O O O O Si O O O O Si O O Si Si O O Si O Si Si O O Si Si O O O O O O Si O O O O O O O Si O O Si O Si Si O O Si O O O O O O Hf O Hf O O O Hf O O O O O O O Hf O O Hf O O O Hf O Hf Hf Hf Hf O Hf O Hf Hf O Hf O O O O O Hf O O Hf Hf O O Hf Hf O O O O O O O O O Hf Hf O O O Hf O Hf Hf La Tl La O La O Tl O La O La O La O O O O O", "tags": "010100001110000111011110010011111110011000011100010101100011100111101110222111122111211111221222111121221221211221212112212121111211122211211112111111111111111111", "positions_angstrom": [[4.026, 0.804, 6.317], [7.796, 3.57, 12.129], [7.85, 9.579, 5.471], [7.877, 6.285, 9.933], [6.425, 9.243, 6.229], [7.815, 1.216, 8.685], [9.622, 6.257, 6.146], [5.628, 2.714, 8.964], [4.948, 7.848, 11.158], [2.762, 2.52, 10.795], [9.763, 7.274, 11.116], [0.784, 2.546, 5.626], [5.471, 4.987, 5.677], [0.204, 5.222, 5.446], [9.85, 6.064, 7.765], [5.713, 7.687, 9.744], [6.848, 1.971, 9.775], [1.913, 10.071, 9.853], [6.724, 6.075, 7.738], [6.456, 6.339, 9.273], [10.093, 4.778, 9.941], [3.597, 3.857, 10.427], [9.137, 5.827, 10.749], [9.876, 7.841, 5.799], [8.093, 5.905, 5.637], [4.568, 9.403, 11.27], [2.8, 4.302, 5.565], [1.184, 4.244, 7.639], [7.098, 7.907, 13.475], [6.289, 0.881, 10.872], [1.623, 6.174, 9.467], [2.173, 2.046, 9.381], [8.659, 5.186, 17.515], [4.705, 4.012, 9.248], [5.62, 5.135, 9.913], [3.598, 0.368, 7.851], [8.024, 10.09, 8.595], [2.098, 6.584, 11.017], [4.996, 0.439, 13.363], [4.524, 2.376, 6.161], [1.084, 0.961, 5.929], [5.212, 10.276, 5.845], [9.383, 9.387, 6.041], [9.097, 8.775, 11.243], [8.722, 4.982, 12.062], [3.85, 1.474, 11.416], [1.238, 4.073, 6.027], [2.177, 0.593, 8.639], [4.113, 4.438, 7.818], [6.356, 3.861, 12.708], [6.049, 7.687, 5.83], [3.762, 6.734, 11.181], [2.629, 0.649, 5.449], [8.238, 9.317, 9.984], [8.718, 3.892, 16.536], [6.734, 9.429, 7.831], [9.28, 9.691, 7.646], [1.032, 0.646, 7.517], [7.711, 3.065, 10.569], [1.804, 2.682, 12.058], [1.725, 8.088, 11.427], [10.432, 10.447, 5.348], [4.257, 4.004, 6.261], [8.812, 2.647, 12.962], [5.832, 7.394, 12.476], [1.415, 9.653, 11.372], [10.293, 9.823, 11.449], [0.467, 5.274, 8.659], [5.013, 0.387, 11.748], [7.747, 6.688, 14.239], [1.676, 5.544, 12.153], [6.55, 6.152, 6.144], [5.438, 9.722, 23.84], [7.903, 8.302, 22.498], [2.888, 9.845, 23.953], [5.93, 0.689, 16.505], [9.861, 0.559, 19.428], [0.267, 1.128, 21.989], [1.313, 1.084, 19.473], [10.411, 9.873, 23.996], [9.739, 1.299, 23.643], [6.021, 10.226, 20.237], [0.171, 8.127, 21.967], [3.156, 0.384, 15.283], [9.506, 4.636, 23.51], [1.16, 1.22, 17.487], [1.285, 8.666, 18.007], [9.338, 9.445, 17.272], [8.081, 3.904, 19.722], [0.014, 4.884, 21.693], [2.999, 6.503, 23.881], [7.927, 4.45, 22.326], [4.769, 1.381, 20.033], [0.503, 2.962, 23.79], [8.372, 6.328, 23.971], [6.659, 9.907, 22.27], [6.529, 7.546, 17.668], [1.384, 9.629, 20.283], [5.431, 4.805, 21.856], [0.943, 3.006, 16.696], [5.467, 1.246, 22.035], [6.316, 8.14, 19.637], [4.142, 8.185, 23.392], [1.832, 2.958, 22.264], [2.847, 1.525, 13.684], [2.655, 8.212, 21.977], [1.544, 9.908, 22.347], [3.266, 0.619, 19.143], [4.194, 0.999, 23.644], [9.969, 8.977, 19.158], [1.964, 6.239, 20.199], [9.564, 7.978, 23.548], [0.312, 6.388, 23.852], [5.453, 8.153, 21.714], [2.733, 4.75, 22.037], [6.578, 8.963, 14.576], [5.72, 1.689, 24.652], [6.121, 4.353, 19.905], [6.096, 2.35, 18.879], [8.59, 2.908, 24.352], [6.868, 6.277, 22.454], [2.762, 4.533, 19.065], [7.978, 0.818, 22.922], [4.167, 3.35, 20.157], [4.262, 4.886, 23.546], [4.716, 6.802, 17.099], [9.741, 6.972, 19.242], [4.401, 8.148, 18.967], [6.895, 6.326, 20.354], [3.419, 2.963, 23.715], [4.051, 8.36, 16.006], [8.046, 9.113, 19.611], [2.84, 6.371, 17.872], [5.491, 6.715, 23.828], [2.672, 1.094, 22.123], [1.626, 6.412, 22.283], [9.694, 5.041, 19.49], [0.714, 4.412, 18.321], [5.951, 4.241, 24.332], [5.007, 5.06, 18.417], [2.516, 7.958, 19.365], [0.219, 7.745, 15.428], [4.986, 9.98, 15.314], [6.78, 2.756, 23.413], [1.102, 9.706, 16.031], [1.738, 6.109, 15.561], [0.26, 4.007, 13.254], [3.985, 3.084, 14.235], [5.074, 3.135, 16.446], [2.85, 3.468, 17.341], [8.233, 1.005, 14.607], [9.99, 4.251, 15.521], [8.61, 7.288, 16.343], [4.903, 5.488, 15.596], [4.623, 5.087, 13.322], [1.601, 2.931, 20.206], [7.907, 0.874, 18.248], [8.087, 8.766, 12.495], [2.009, 10.425, 12.641], [7.324, 3.417, 15.922], [1.272, 2.319, 14.768], [9.405, 2.568, 17.245]]}, "structure_after_r2SCAN": {"cell_angstrom": [10.5, 10.5, 30.0], "elements": "Si Si O O Si O Si O Si Si O O O O O O Si O O Si O O Si O O O O O Si O O O O Si O O Si Si O O Si O Si Si O O Si Si O O O O O O Si O O O O O O O Si O O Si O Si Si O O Si O O O O O O Hf O Hf O O O Hf O O O O O O O Hf O O Hf O O O Hf O Hf Hf Hf Hf O Hf O Hf Hf O Hf O O O O O Hf O O Hf Hf O O Hf Hf O O O O O O O O O Hf Hf O O O Hf O Hf Hf La Tl La O La O Tl O La O La O La O O O O O", "tags": "010100001110000111011110010011111110011000011100010101100011100111101110222111122111211111221222111121221221211221212112212121111211122211211112111111111111111111", "positions_angstrom": [[4.026, 0.804, 6.317], [7.759, 3.579, 12.059], [7.85, 9.579, 5.471], [7.874, 6.337, 9.916], [6.425, 9.243, 6.229], [7.815, 1.216, 8.685], [9.622, 6.257, 6.146], [5.628, 2.714, 8.964], [4.934, 7.879, 11.07], [2.756, 2.518, 10.748], [9.754, 7.28, 11.117], [0.784, 2.546, 5.626], [5.471, 4.987, 5.677], [0.204, 5.222, 5.446], [9.85, 6.064, 7.765], [5.693, 7.713, 9.657], [6.858, 1.985, 9.764], [1.9, 10.073, 9.843], [6.724, 6.075, 7.738], [6.451, 6.356, 9.263], [10.084, 4.793, 9.941], [3.596, 3.862, 10.416], [9.117, 5.847, 10.737], [9.876, 7.841, 5.799], [8.093, 5.905, 5.637], [4.562, 9.431, 11.194], [2.8, 4.302, 5.565], [1.184, 4.244, 7.639], [7.05, 7.876, 13.397], [6.306, 0.913, 10.878], [1.62, 6.18, 9.433], [2.186, 2.065, 9.323], [8.466, 5.037, 17.364], [4.715, 4.015, 9.248], [5.618, 5.153, 9.905], [3.598, 0.368, 7.851], [8.024, 10.09, 8.595], [2.099, 6.578, 10.978], [4.988, 0.426, 13.319], [4.524, 2.376, 6.161], [1.084, 0.961, 5.929], [5.212, 10.276, 5.845], [9.383, 9.387, 6.041], [9.085, 8.778, 11.24], [8.669, 4.998, 12.029], [3.829, 1.459, 11.355], [1.238, 4.073, 6.027], [2.177, 0.593, 8.639], [4.113, 4.438, 7.818], [6.288, 3.82, 12.564], [6.049, 7.687, 5.83], [3.747, 6.775, 11.076], [2.629, 0.649, 5.449], [8.228, 9.311, 9.976], [8.582, 3.778, 16.346], [6.734, 9.429, 7.831], [9.28, 9.691, 7.646], [1.032, 0.646, 7.517], [7.74, 3.107, 10.485], [1.74, 2.635, 11.96], [1.684, 8.066, 11.398], [10.432, 10.447, 5.348], [4.257, 4.004, 6.261], [8.769, 2.64, 12.872], [5.818, 7.387, 12.361], [1.394, 9.631, 11.351], [10.278, 9.832, 11.437], [0.467, 5.274, 8.659], [5.008, 0.402, 11.712], [7.687, 6.63, 14.118], [1.74, 5.506, 12.102], [6.55, 6.152, 6.144], [5.312, 9.599, 23.639], [7.777, 8.18, 22.296], [2.762, 9.722, 23.752], [5.884, 0.601, 16.402], [9.767, 0.441, 19.262], [0.147, 1.016, 21.788], [1.206, 0.964, 19.297], [10.285, 9.75, 23.795], [9.613, 1.176, 23.442], [5.893, 10.124, 20.006], [0.032, 7.99, 21.759], [3.118, 0.404, 15.228], [9.38, 4.513, 23.309], [1.033, 1.132, 17.326], [1.186, 8.574, 17.813], [9.211, 9.339, 17.125], [7.958, 3.719, 19.558], [-0.126, 4.776, 21.478], [2.873, 6.38, 23.68], [7.802, 4.328, 22.125], [4.638, 1.265, 19.841], [0.377, 2.839, 23.588], [8.246, 6.206, 23.77], [6.533, 9.784, 22.069], [6.444, 7.484, 17.488], [1.265, 9.499, 20.098], [5.309, 4.692, 21.654], [0.811, 2.923, 16.561], [5.341, 1.124, 21.833], [6.242, 8.021, 19.45], [4.016, 8.062, 23.19], [1.706, 2.835, 22.063], [2.786, 1.513, 13.627], [2.529, 8.089, 21.776], [1.418, 9.786, 22.146], [3.15, 0.466, 18.965], [4.068, 0.876, 23.443], [9.871, 8.867, 18.983], [1.84, 6.138, 20.004], [9.439, 7.855, 23.347], [0.186, 6.265, 23.651], [5.334, 8.039, 21.515], [2.607, 4.627, 21.835], [6.477, 8.887, 14.502], [5.594, 1.566, 24.451], [6.0, 4.223, 19.709], [5.948, 2.257, 18.686], [8.464, 2.785, 24.151], [6.742, 6.154, 22.252], [2.619, 4.429, 18.9], [7.852, 0.696, 22.721], [4.032, 3.235, 19.967], [4.136, 4.763, 23.344], [4.624, 6.728, 16.945], [9.602, 6.862, 18.967], [4.311, 7.986, 18.822], [6.81, 6.19, 20.15], [3.293, 2.84, 23.513], [3.916, 8.29, 15.868], [7.962, 9.012, 19.523], [2.728, 6.274, 17.688], [5.365, 6.592, 23.626], [2.546, 0.971, 21.921], [1.5, 6.29, 22.082], [9.518, 4.932, 19.314], [0.562, 4.315, 18.174], [5.825, 4.118, 24.13], [4.912, 4.954, 18.213], [2.415, 7.847, 19.164], [0.133, 7.699, 15.222], [4.903, 9.915, 15.236], [6.654, 2.633, 23.211], [1.006, 9.642, 15.838], [1.681, 6.061, 15.415], [0.211, 3.965, 13.159], [3.899, 3.081, 14.096], [4.981, 3.066, 16.312], [2.716, 3.388, 17.173], [8.148, 0.957, 14.479], [9.893, 4.2, 15.401], [8.559, 7.173, 16.231], [4.827, 5.44, 15.435], [4.559, 5.073, 13.182], [1.48, 2.813, 20.01], [7.783, 0.76, 18.154], [8.063, 8.776, 12.477], [2.009, 10.366, 12.625], [7.217, 3.33, 15.654], [1.163, 2.255, 14.633], [9.252, 2.443, 17.039]]}, "run_times": ["melt and quench of 2 cells with the learned potential PET-MAD, 64 runs (162 atoms): 4,202 to 8,250 s each on 4 vCPUs (AMD EPYC).", "r²SCAN relaxation, 127 runs (162 atoms): 141 to 1,299 s each on 16 vCPUs (AMD EPYC, Intel Xeon).", "HSE06 single point, 4 runs (162 atoms): 503 to 770 s each on 16 vCPUs (AMD EPYC, Intel Xeon)."]}